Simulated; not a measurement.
{"formula": "BaTi4(PO4)6", "space_group": "R-3", "property": "spin–orbit splittings at the band edges", "method": {"name": "r²SCAN with spin–orbit coupling", "program": "dft", "known_error": "In our tests on 11 semiconductors with no atom heavier than tellurium, r²SCAN's split-off energies were typically 5% under the measured ones (in Carrier and Wei, arXiv:cond-mat/0403409), while its gaps are usually too narrow, and its spin splittings have had only one test against measurement (Sakano et al., arXiv:1205.3005)."}, "notes": ["The bands, and so the gap, were made self-consistent with spin–orbit coupling, with no atom moved.", "The crystal has an inversion, which with time reversal keeps every level twofold, so no band's spins are split.", "Coordinates of k are in the reciprocal axes of the conventional cell.", "The remaining notes are on the crystal's structure and ground state.", "In a wide-gap oxide of Ti, V, Nb, Ta, Mo or W, the gap in r²SCAN is typically 0 to 15% below the measured edge of absorption, by our tests."], "structure": {"cell": {"a": 8.296, "c": 23.272}, "sites": [["Ba", "3a", 0, 0, 0], ["Ti", "6c", 0, 0, 0.151], ["Ti", "6c", 0, 0, 0.3521], ["P", "18f", 0.0002, 0.2829, 0.7488], ["O", "18f", 0.0092, 0.1894, 0.0954], ["O", "18f", 0.0324, 0.8304, 0.1961], ["O", "18f", 0.0669, 0.2157, 0.3971], ["O", "18f", 0.0797, 0.2203, 0.6997]], "relaxed_in": "r²SCAN", "starting_structure": "a calculated one from the Materials Cloud three-dimensional crystals database, as copied in the data set Massive Atomic Diversity"}, "values": {"r²SCAN_gap_without_the_coupling_eV": 3.35, "r²SCAN_gap_with_the_coupling_eV": 3.35, "valence_top_at": "near k = (0, 0.31, 0.56)", "conduction_bottom_at": "near k = (0, 0, 1.12)", "valence_spin_splitting_meV": 0, "valence_spin_splitting_coefficient_α_eV_Å": 0, "conduction_spin_splitting_meV": 0, "conduction_spin_splitting_coefficient_α_eV_Å": 0}, "ground_state": {"method": "r²SCAN", "program": "dft", "energy_above_hull_meV_per_atom": 0, "magnetic_order": "none"}, "notes_on_the_results": {"notes": ["Without the coupling, neither edge is a threefold level that lies clear of the other bands, so no split-off energy is given."]}, "run_times": {"this_property": ["r²SCAN+SOC single point with band energies (35 atoms, 25 k-points, with a search for the band edges over many further k-points): 16 min on 16 vCPUs (AMD EPYC)."]}}